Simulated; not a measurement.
{"formula": "LaNbO4", "space_group": "I4_1/amd", "property": "spin–orbit splittings at the band edges", "method": {"name": "r²SCAN with spin–orbit coupling", "program": "dft", "known_error": "In our tests on 11 semiconductors with no atom heavier than tellurium, r²SCAN's split-off energies were typically 5% under the measured ones (in Carrier and Wei, arXiv:cond-mat/0403409), while its gaps are usually too narrow, and its spin splittings have had only one test against measurement (Sakano et al., arXiv:1205.3005)."}, "notes": ["The bands, and so the gap, were made self-consistent with spin–orbit coupling, with no atom moved.", "The crystal has an inversion, which with time reversal keeps every level twofold, so no band's spins are split.", "Coordinates of k are in the reciprocal axes of the conventional cell.", "The remaining notes are on the crystal's structure and ground state.", "In a wide-gap oxide of Ti, V, Nb, Ta, Mo or W, the gap in r²SCAN is typically 0 to 15% below the measured edge of absorption, by our tests."], "caution": "The crystal's structure or ground state is in some doubt; see the notes after the results.", "structure": {"origin_choice": 2, "cell": {"a": 7.589, "c": 6.881}, "sites": [["La", "4a", 0, 0.75, 0.125], ["Nb", "4b", 0, 0.25, 0.375], ["O", "16h", 0, 0.0657, 0.1996]], "relaxed_in": "r²SCAN", "starting_structure": "a calculated one from the Alexandria database"}, "values": {"r²SCAN_gap_without_the_coupling_eV": 4.7, "r²SCAN_gap_with_the_coupling_eV": 4.7, "valence_top_at": "zone-boundary point k = (0.5, 0, 0.5)", "conduction_bottom_at": "Γ", "valence_spin_splitting_meV": 0, "valence_spin_splitting_coefficient_α_eV_Å": 0, "conduction_spin_splitting_meV": 0, "conduction_spin_splitting_coefficient_α_eV_Å": 0}, "measured": ["Measured on LaNbO4 (monoclinic fergusonite, C2/c): band gap 4.35 eV (powder, UV-vis diffuse reflectance).", "Measured on LaNbO4 (C2/c): optical gap 4.35 eV (from a fit that allows for excitons, at an unstated temperature, by diffuse reflectance, on a powder)."], "ground_state": {"method": "r²SCAN", "program": "dft", "energy_above_hull_meV_per_atom": 77, "magnetic_order": "none"}, "notes_on_the_results": {"notes": ["Without the coupling, neither edge is a threefold level that lies clear of the other bands, so no split-off energy is given.", "The remaining notes are on the crystal's structure and ground state.", "The crystal lies 77 meV per atom above another structure of this formula, a measured one (COD 1525401) in space group C2/c."]}, "run_times": {"this_property": ["r²SCAN+SOC single point with band energies (12 atoms, 45 k-points, with a search for the band edges over many further k-points): 13 s on 16 vCPUs (AMD EPYC)."]}}